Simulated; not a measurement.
{"series": "The Ni–Zr system: Hall coefficients", "what_changes": "the structure, and the share of Zr where the formulas differ", "about": "These values are gathered from the members' own records, and the series may have further members that aren't given here. A pair of members is compared in the methods that have both. The methods disagree on it if two put it in opposite orders, each by more than any stated margin, and it's otherwise too close to tell if one is within that margin. Signs are counted likewise. A percentage is null where the mean size is within the margin. Agreement between methods doesn't show that they're right.", "quantities": [{"quantity": "the mean weak-field Hall coefficient at 295 K, for equal mean free paths, in 1e-10 m³/C", "methods_and_checks": ["Plane-wave PAW DFT, on perfect crystals at zero pressure, some of which may really be disordered, or stable only at another pressure or temperature. The main method is r²SCAN. Every method takes the main one's 0 K lattice. The transport is semiclassical, and the scattering isn't calculated: all states are assumed to have equal paths. The mean is a third of the Hall tensor's trace, and is negative for electrons. Our Hall coefficients missed their lab check, which was fixed beforehand for equal paths. In 15 nonmagnetic compounds at room temperature, two of them silicides and none an aluminide, the main method's differed from the measured ones by a median 59%, with one sign wrong, and 5 of 14 elements' signs were wrong too. For equal times the compounds' differed by 57%, with no sign wrong. With the phonons' own scattering they differed by 39%, with no sign wrong, in the 14 that gave a value. Most of the measurements are of films or were read off figures, and three doubtful ones were left out. Other studies of three of our worst misses, which we looked for only afterwards, differ from those used by up to tenfold and lie nearer to ours, so these figures may overstate our errors up to twofold."], "members": [{"member": "Zr2Ni7 (C2/m)", "note": "In HSE06 the program warned of a possible lower state, with a gap or unpaired spins, though true metals can get that warning too. None was searched for. In r²SCAN its bands' parts of the mean Hall coefficient for equal paths nearly cancel, so unequal scattering could change even its sign.", "r²SCAN": 1.16, "PBEsol": 1.1, "LAK": 1.16, "HSE06": 0.103, "r²SCAN with spin–orbit coupling": 1.16}, {"member": "ZrNi3 (P6_3/mmc)", "note": "For a field along at least one axis, the Hall coefficient's sign depends on the scattering. In r²SCAN its bands' parts of the mean Hall coefficient for equal paths nearly cancel, so unequal scattering could change even its sign. In r²SCAN its ρλ differs 2.9-fold between directions, so a polycrystal's Hall coefficient can lie far from this mean.", "r²SCAN": 1.62, "PBEsol": 1.84, "LAK": 1.55, "HSE06": 1.26, "r²SCAN with spin–orbit coupling": 1.5}, {"member": "ZrNi2 (Fd-3m)", "note": "In HSE06 the program warned of a possible lower state, with a gap or unpaired spins, though true metals can get that warning too. None was searched for. Its lattice has imaginary harmonic phonons at 295 K in r²SCAN, of up to 7.2i meV. Whether the real crystal keeps this structure wasn't calculated. In r²SCAN the program warned that its phonons hadn't converged with their meshes. The mean Hall coefficient's sign depends on the scattering: r²SCAN's for equal paths is the opposite of that for equal times, and so may be wrong. In r²SCAN its bands' parts of the mean Hall coefficient for equal paths nearly cancel, so unequal scattering could change even its sign. In LAK and HSE06 the Hall tensor's terms change sharply with energy, which our row of energies may not resolve, so at 295 K it may be 10% off or more.", "r²SCAN": -0.247, "PBEsol": -0.709, "LAK": 0.829, "HSE06": 0.916, "r²SCAN with spin–orbit coupling": -0.238}, {"member": "Zr9Ni11 (I4/m)", "note": "In HSE06 the program warned of a possible lower state, with a gap or unpaired spins, though true metals can get that warning too. None was searched for. In r²SCAN its bands' parts of the mean Hall coefficient for equal paths nearly cancel, so unequal scattering could change even its sign.", "r²SCAN": 5.04, "PBEsol": 3.45, "LAK": 5.5, "HSE06": 7.79, "r²SCAN with spin–orbit coupling": 5.18}, {"member": "ZrNi (Cmcm)", "note": "In HSE06 the program warned of a possible lower state, with a gap or unpaired spins, though true metals can get that warning too. None was searched for. Its lattice has imaginary harmonic phonons at 295 K in PBEsol, of up to 1.3i meV. Whether the real crystal keeps this structure wasn't calculated. For a field along at least one axis, the Hall coefficient's sign depends on the scattering. In r²SCAN its bands' parts of the mean Hall coefficient for equal paths nearly cancel, so unequal scattering could change even its sign.", "r²SCAN": -0.261, "PBEsol": -0.138, "LAK": -0.647, "HSE06": -1.36, "r²SCAN with spin–orbit coupling": -0.297}, {"member": "Zr2Ni (I4/mcm)", "note": "In HSE06 the program warned of a possible lower state, with a gap or unpaired spins, though true metals can get that warning too. None was searched for. The mean Hall coefficient's sign depends on the scattering: r²SCAN's for equal paths is the opposite of that for equal times, and so may be wrong. In r²SCAN its bands' parts of the mean Hall coefficient for equal paths nearly cancel, so unequal scattering could change even its sign.", "r²SCAN": 0.303, "PBEsol": -0.387, "LAK": 1.86, "HSE06": 1.21, "r²SCAN with spin–orbit coupling": 0.322}], "agreement": {"margin": 0.05, "all methods": {"on_each_member's_sign": {"agree": 4, "disagree": 2}, "on_each_pair's_order": {"agree": 10, "disagree": 5}}, "PBEsol against r²SCAN": {"on_each_member's_sign": {"agree": 5, "disagree": 1}, "on_each_pair's_order": {"agree": 13, "disagree": 1, "too_close_to_tell": 1}, "mean_difference": -0.41, "mean_absolute_difference_as_percent_of_the_mean_size": 36.4, "mean_absolute_difference_in_changes_between_members_as_percent_of_their_mean_size": 36.1}, "LAK against r²SCAN": {"on_each_member's_sign": {"agree": 5, "disagree": 1}, "on_each_pair's_order": {"agree": 12, "disagree": 2, "too_close_to_tell": 1}, "mean_difference": 0.44, "mean_absolute_difference_as_percent_of_the_mean_size": 41.1, "mean_absolute_difference_in_changes_between_members_as_percent_of_their_mean_size": 41.3}, "HSE06 against r²SCAN": {"on_each_member's_sign": {"agree": 5, "disagree": 1}, "on_each_pair's_order": {"agree": 11, "disagree": 2, "too_close_to_tell": 2}, "mean_difference": 0.384, "mean_absolute_difference_as_percent_of_the_mean_size": 85.0, "mean_absolute_difference_in_changes_between_members_as_percent_of_their_mean_size": 82.4}, "r²SCAN with spin–orbit coupling against r²SCAN": {"on_each_member's_sign": {"agree": 6, "disagree": 0}, "on_each_pair's_order": {"agree": 14, "disagree": 0, "too_close_to_tell": 1}, "mean_difference": 0.002, "mean_absolute_difference_as_percent_of_the_mean_size": 3.8, "mean_absolute_difference_in_changes_between_members_as_percent_of_their_mean_size": 4.5}}}, {"quantity": "the mean weak-field Hall coefficient at 295 K, for equal relaxation times, in 1e-10 m³/C", "methods_and_checks": ["Plane-wave PAW DFT, on perfect crystals at zero pressure, some of which may really be disordered, or stable only at another pressure or temperature. The main method is r²SCAN. Every method takes the main one's 0 K lattice. The transport is semiclassical, and the scattering isn't calculated: all states are assumed to have equal times. The mean is a third of the Hall tensor's trace, and is negative for electrons. Our Hall coefficients missed their lab check, which was fixed beforehand for equal paths. In 15 nonmagnetic compounds at room temperature, two of them silicides and none an aluminide, the main method's differed from the measured ones by a median 59%, with one sign wrong, and 5 of 14 elements' signs were wrong too. For equal times the compounds' differed by 57%, with no sign wrong. With the phonons' own scattering they differed by 39%, with no sign wrong, in the 14 that gave a value. Most of the measurements are of films or were read off figures, and three doubtful ones were left out. Other studies of three of our worst misses, which we looked for only afterwards, differ from those used by up to tenfold and lie nearer to ours, so these figures may overstate our errors up to twofold."], "members": [{"member": "Zr2Ni7 (C2/m)", "note": "In HSE06 the program warned of a possible lower state, with a gap or unpaired spins, though true metals can get that warning too. None was searched for. In r²SCAN its bands' parts of the mean Hall coefficient for equal paths nearly cancel, so unequal scattering could change even its sign.", "r²SCAN": 2.32, "PBEsol": 2.37, "LAK": 2.2, "HSE06": 1.6, "r²SCAN with spin–orbit coupling": 2.38}, {"member": "ZrNi3 (P6_3/mmc)", "note": "For a field along at least one axis, the Hall coefficient's sign depends on the scattering. In r²SCAN its bands' parts of the mean Hall coefficient for equal paths nearly cancel, so unequal scattering could change even its sign. In r²SCAN its ρλ differs 2.9-fold between directions, so a polycrystal's Hall coefficient can lie far from this mean.", "r²SCAN": 28.5, "PBEsol": 24.8, "LAK": 38.1, "HSE06": 21.5, "r²SCAN with spin–orbit coupling": 27.7}, {"member": "ZrNi2 (Fd-3m)", "note": "In HSE06 the program warned of a possible lower state, with a gap or unpaired spins, though true metals can get that warning too. None was searched for. Its lattice has imaginary harmonic phonons at 295 K in r²SCAN, of up to 7.2i meV. Whether the real crystal keeps this structure wasn't calculated. In r²SCAN the program warned that its phonons hadn't converged with their meshes. The mean Hall coefficient's sign depends on the scattering: r²SCAN's for equal paths is the opposite of that for equal times, and so may be wrong. In r²SCAN its bands' parts of the mean Hall coefficient for equal paths nearly cancel, so unequal scattering could change even its sign. In LAK and HSE06 the Hall tensor's terms change sharply with energy, which our row of energies may not resolve, so at 295 K it may be 10% off or more.", "r²SCAN": 2.28, "PBEsol": 1.61, "LAK": 3.71, "HSE06": 2.99, "r²SCAN with spin–orbit coupling": 2.25}, {"member": "Zr9Ni11 (I4/m)", "note": "In HSE06 the program warned of a possible lower state, with a gap or unpaired spins, though true metals can get that warning too. None was searched for. In r²SCAN its bands' parts of the mean Hall coefficient for equal paths nearly cancel, so unequal scattering could change even its sign.", "r²SCAN": 4.4, "PBEsol": 3.73, "LAK": 4.49, "HSE06": 5.72, "r²SCAN with spin–orbit coupling": 4.34}, {"member": "ZrNi (Cmcm)", "note": "In HSE06 the program warned of a possible lower state, with a gap or unpaired spins, though true metals can get that warning too. None was searched for. Its lattice has imaginary harmonic phonons at 295 K in PBEsol, of up to 1.3i meV. Whether the real crystal keeps this structure wasn't calculated. For a field along at least one axis, the Hall coefficient's sign depends on the scattering. In r²SCAN its bands' parts of the mean Hall coefficient for equal paths nearly cancel, so unequal scattering could change even its sign.", "r²SCAN": -1.59, "PBEsol": -1.3, "LAK": -2.16, "HSE06": -2.88, "r²SCAN with spin–orbit coupling": -1.61}, {"member": "Zr2Ni (I4/mcm)", "note": "In HSE06 the program warned of a possible lower state, with a gap or unpaired spins, though true metals can get that warning too. None was searched for. The mean Hall coefficient's sign depends on the scattering: r²SCAN's for equal paths is the opposite of that for equal times, and so may be wrong. In r²SCAN its bands' parts of the mean Hall coefficient for equal paths nearly cancel, so unequal scattering could change even its sign.", "r²SCAN": -0.408, "PBEsol": -0.354, "LAK": 0.6, "HSE06": -0.538, "r²SCAN with spin–orbit coupling": -0.271}], "agreement": {"margin": 0.05, "all methods": {"on_each_member's_sign": {"agree": 5, "disagree": 1}, "on_each_pair's_order": {"agree": 14, "disagree": 1}}, "PBEsol against r²SCAN": {"on_each_member's_sign": {"agree": 6, "disagree": 0}, "on_each_pair's_order": {"agree": 14, "disagree": 0, "too_close_to_tell": 1}, "mean_difference": -0.774, "mean_absolute_difference_as_percent_of_the_mean_size": 13.8, "mean_absolute_difference_in_changes_between_members_as_percent_of_their_mean_size": 13.9}, "LAK against r²SCAN": {"on_each_member's_sign": {"agree": 5, "disagree": 1}, "on_each_pair's_order": {"agree": 14, "disagree": 0, "too_close_to_tell": 1}, "mean_difference": 1.91, "mean_absolute_difference_as_percent_of_the_mean_size": 32.5, "mean_absolute_difference_in_changes_between_members_as_percent_of_their_mean_size": 34.2}, "HSE06 against r²SCAN": {"on_each_member's_sign": {"agree": 6, "disagree": 0}, "on_each_pair's_order": {"agree": 14, "disagree": 0, "too_close_to_tell": 1}, "mean_difference": -1.18, "mean_absolute_difference_as_percent_of_the_mean_size": 28.3, "mean_absolute_difference_in_changes_between_members_as_percent_of_their_mean_size": 29.2}, "r²SCAN with spin–orbit coupling against r²SCAN": {"on_each_member's_sign": {"agree": 6, "disagree": 0}, "on_each_pair's_order": {"agree": 14, "disagree": 0, "too_close_to_tell": 1}, "mean_difference": -0.119, "mean_absolute_difference_as_percent_of_the_mean_size": 2.8, "mean_absolute_difference_in_changes_between_members_as_percent_of_their_mean_size": 3.1}}}, {"quantity": "the transverse magnetoresistance at 295 K, in 10 T and for a path of 10 nm, in %", "methods_and_checks": ["Plane-wave PAW DFT, on perfect crystals at zero pressure, some of which may really be disordered, or stable only at another pressure or temperature. The main method is r²SCAN. Every method takes the main one's 0 K lattice. The transport is semiclassical, and the scattering isn't calculated: all states are assumed to have equal paths. It's a mean over three axes at right angles, and has no lab check."], "members": [{"member": "Zr2Ni7 (C2/m)", "note": "In HSE06 the program warned of a possible lower state, with a gap or unpaired spins, though true metals can get that warning too. None was searched for.", "r²SCAN": 2.6, "PBEsol": 2.6, "LAK": 2.7, "HSE06": 2.4, "r²SCAN with spin–orbit coupling": 2.5}, {"member": "ZrNi3 (P6_3/mmc)", "r²SCAN": 1.6, "PBEsol": 1.6, "LAK": 1.8, "HSE06": 1.5, "r²SCAN with spin–orbit coupling": 1.9}, {"member": "ZrNi2 (Fd-3m)", "note": "In HSE06 the program warned of a possible lower state, with a gap or unpaired spins, though true metals can get that warning too. None was searched for. Its lattice has imaginary harmonic phonons at 295 K in r²SCAN, of up to 7.2i meV. Whether the real crystal keeps this structure wasn't calculated. In r²SCAN the program warned that its phonons hadn't converged with their meshes.", "r²SCAN": 1.3, "PBEsol": 1.4, "LAK": 1.5, "HSE06": 1.7, "r²SCAN with spin–orbit coupling": 1.2}, {"member": "Zr9Ni11 (I4/m)", "note": "In HSE06 the program warned of a possible lower state, with a gap or unpaired spins, though true metals can get that warning too. None was searched for.", "r²SCAN": 4.8, "PBEsol": 5.2, "LAK": 4.5, "HSE06": 4.8, "r²SCAN with spin–orbit coupling": 4.5}, {"member": "ZrNi (Cmcm)", "note": "In HSE06 the program warned of a possible lower state, with a gap or unpaired spins, though true metals can get that warning too. None was searched for. Its lattice has imaginary harmonic phonons at 295 K in PBEsol, of up to 1.3i meV. Whether the real crystal keeps this structure wasn't calculated.", "r²SCAN": 1.0, "PBEsol": 1.1, "LAK": 1.0, "HSE06": 0.9, "r²SCAN with spin–orbit coupling": 0.97}, {"member": "Zr2Ni (I4/mcm)", "note": "In HSE06 the program warned of a possible lower state, with a gap or unpaired spins, though true metals can get that warning too. None was searched for.", "r²SCAN": 3.2, "PBEsol": 3.1, "LAK": 3.1, "HSE06": 2.3, "r²SCAN with spin–orbit coupling": 3.0}], "agreement": {"margin": 0.01, "all methods": {"on_each_member's_sign": {"agree": 6, "disagree": 0}, "on_each_pair's_order": {"agree": 13, "disagree": 2}}, "PBEsol against r²SCAN": {"on_each_member's_sign": {"agree": 6, "disagree": 0}, "on_each_pair's_order": {"agree": 15, "disagree": 0}, "mean_difference": 0.0833, "mean_absolute_difference_as_percent_of_the_mean_size": 4.8, "mean_absolute_difference_in_changes_between_members_as_percent_of_their_mean_size": 11.3}, "LAK against r²SCAN": {"on_each_member's_sign": {"agree": 6, "disagree": 0}, "on_each_pair's_order": {"agree": 15, "disagree": 0}, "mean_difference": 0.0167, "mean_absolute_difference_as_percent_of_the_mean_size": 6.2, "mean_absolute_difference_in_changes_between_members_as_percent_of_their_mean_size": 13.6}, "HSE06 against r²SCAN": {"on_each_member's_sign": {"agree": 6, "disagree": 0}, "on_each_pair's_order": {"agree": 13, "disagree": 2}, "mean_difference": -0.15, "mean_absolute_difference_as_percent_of_the_mean_size": 11.7, "mean_absolute_difference_in_changes_between_members_as_percent_of_their_mean_size": 27.6}, "r²SCAN with spin–orbit coupling against r²SCAN": {"on_each_member's_sign": {"agree": 6, "disagree": 0}, "on_each_pair's_order": {"agree": 15, "disagree": 0}, "mean_difference": -0.0717, "mean_absolute_difference_as_percent_of_the_mean_size": 7.1, "mean_absolute_difference_in_changes_between_members_as_percent_of_their_mean_size": 13.7}}}, {"quantity": "the mean weak-field Hall coefficient at 295 K, for the phonons' own scattering, in 1e-10 m³/C", "methods_and_checks": ["Plane-wave PAW DFT, on perfect crystals at zero pressure, some of which may really be disordered, or stable only at another pressure or temperature. The main method is r²SCAN. The linearised Boltzmann equation was solved at 295 K, at each functional's own 0 K lattice and without spin–orbit coupling, with harmonic phonons and their couplings from density-functional perturbation theory. It leaves out thermal expansion, anharmonicity, defects and all other scattering. The mean is a third of the Hall tensor's trace, and is negative for electrons. Our Hall coefficients missed their lab check, which was fixed beforehand for equal paths. In 15 nonmagnetic compounds at room temperature, two of them silicides and none an aluminide, the main method's differed from the measured ones by a median 59%, with one sign wrong, and 5 of 14 elements' signs were wrong too. For equal times the compounds' differed by 57%, with no sign wrong. With the phonons' own scattering they differed by 39%, with no sign wrong, in the 14 that gave a value. Most of the measurements are of films or were read off figures, and three doubtful ones were left out. Other studies of three of our worst misses, which we looked for only afterwards, differ from those used by up to tenfold and lie nearer to ours, so these figures may overstate our errors up to twofold."], "members": [{"member": "ZrNi3 (P6_3/mmc)", "note": "In r²SCAN its ρλ differs 2.9-fold between directions, so a polycrystal's Hall coefficient can lie far from this mean.", "r²SCAN": 51.2}, {"member": "ZrNi2 (Fd-3m)", "note": "In HSE06 the program warned of a possible lower state, with a gap or unpaired spins, though true metals can get that warning too. None was searched for. Its lattice has imaginary harmonic phonons at 295 K in r²SCAN, of up to 7.2i meV. Whether the real crystal keeps this structure wasn't calculated. In r²SCAN the program warned that its phonons hadn't converged with their meshes. There's no value in r²SCAN."}, {"member": "ZrNi (Cmcm)", "note": "In HSE06 the program warned of a possible lower state, with a gap or unpaired spins, though true metals can get that warning too. None was searched for. Its lattice has imaginary harmonic phonons at 295 K in PBEsol, of up to 1.3i meV. Whether the real crystal keeps this structure wasn't calculated. There's no value in PBEsol.", "r²SCAN": -2.69, "RPBE": -2.5}, {"member": "Zr2Ni (I4/mcm)", "note": "In HSE06 the program warned of a possible lower state, with a gap or unpaired spins, though true metals can get that warning too. None was searched for.", "r²SCAN": 0.624}]}]}